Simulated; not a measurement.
{"formula": "C14H10Br2HgN4S2", "space_group": "C2/c", "property": "electric field gradients and quadrupole couplings", "method": {"name": "r²SCAN+rVV10", "program": "dft", "known_error": "These runs use's own PAW data, which differ from the ground state's."}, "notes": ["The gradients are for atoms at rest. Vzz is the tensor's principal value of largest size. A coupling is the size of eQVzz/h, for the isotope's tabulated quadrupole moment Q (Stone, IAEA, INDC(NDS)-0833, 2021). A site's number counts its element's sites in the structure's order.", "Spin–orbit coupling is left out, which can move the gradients at and beside Hg. In our tests it moved some heavy elements' by next to nothing, and Bi's in Bi₂Se₃ by over half.", "We haven't compared a gradient at Hg with measurement, so the known error doesn't cover it.", "Our tests had no ²H, and no ¹⁴N in a molecule. Where water or a CH₃, NH₃ or NH₄ group turns, a measured coupling is an average, and can be far smaller.", "The remaining notes are on the crystal's structure and ground state.", "The gap in r²SCAN+rVV10 is typically 20 to 30% too narrow, by our tests."], "values": {"sites": {"Hg": {"Vzz_1e21_V_per_m2": -26.9, "asymmetry": 0.1, "Vzz_axis": "at 80° to its shortest bond (to N)", "isotope": "201Hg", "quadrupole_coupling_size_MHz": 251, "highest_NQR_line_MHz": 126}, "C1": {"Vzz_1e21_V_per_m2": 3.56, "asymmetry": 0.25}, "C2": {"Vzz_1e21_V_per_m2": -2.25, "asymmetry": 0.73}, "C3": {"Vzz_1e21_V_per_m2": 3.32, "asymmetry": 0.79}, "C4": {"Vzz_1e21_V_per_m2": -2.16, "asymmetry": 0.38}, "C5": {"Vzz_1e21_V_per_m2": 3.65, "asymmetry": 0.04}, "C6": {"Vzz_1e21_V_per_m2": 3.18, "asymmetry": 0.2}, "C7": {"Vzz_1e21_V_per_m2": 4.24, "asymmetry": 0.05}, "N1": {"Vzz_1e21_V_per_m2": -10.5, "asymmetry": 0.17, "isotope": "14N", "quadrupole_coupling_size_MHz": 5.18, "highest_NQR_line_MHz": 4.11}, "N2": {"Vzz_1e21_V_per_m2": -7.1, "asymmetry": 0.23, "isotope": "14N", "quadrupole_coupling_size_MHz": 3.51, "highest_NQR_line_MHz": 2.83}, "H1": {"Vzz_1e21_V_per_m2": 2.57, "asymmetry": 0.07, "isotope": "2H", "quadrupole_coupling_size_MHz": 0.178, "highest_NQR_line_MHz": 0.136}, "H2": {"Vzz_1e21_V_per_m2": 2.69, "asymmetry": 0.06, "isotope": "2H", "quadrupole_coupling_size_MHz": 0.186, "highest_NQR_line_MHz": 0.142}, "H3": {"Vzz_1e21_V_per_m2": 2.74, "asymmetry": 0.05, "isotope": "2H", "quadrupole_coupling_size_MHz": 0.19, "highest_NQR_line_MHz": 0.145}, "H4": {"Vzz_1e21_V_per_m2": 2.72, "asymmetry": 0.07, "isotope": "2H", "quadrupole_coupling_size_MHz": 0.188, "highest_NQR_line_MHz": 0.144}, "H5": {"Vzz_1e21_V_per_m2": 2.61, "asymmetry": 0.04, "isotope": "2H", "quadrupole_coupling_size_MHz": 0.181, "highest_NQR_line_MHz": 0.137}, "S": {"Vzz_1e21_V_per_m2": -22.9, "asymmetry": 0.79, "isotope": "33S", "quadrupole_coupling_size_MHz": 38.4, "highest_NQR_line_MHz": 21.1}, "Br": {"Vzz_1e21_V_per_m2": 40.4, "asymmetry": 0.08, "isotope": "79Br", "quadrupole_coupling_size_MHz": 301, "highest_NQR_line_MHz": 151}}}, "structure": {"cell": {"a": 16.165, "b": 12.366, "c": 9.738, "beta": 117.42}, "sites": [["Hg", "4e", 0, 0.2438, 0.25], ["C", "8f", 0.031, 0.0943, 0.827], ["C", "8f", 0.0598, 0.1957, 0.8986], ["C", "8f", 0.1035, 0.4842, 0.2308], ["C", "8f", 0.1473, 0.3387, 0.1338], ["C", "8f", 0.1556, 0.4457, 0.6906], ["C", "8f", 0.2043, 0.4022, 0.095], ["C", "8f", 0.207, 0.4872, 0.6212], ["N", "8f", 0.0303, 0.2888, 0.8252], ["N", "8f", 0.0976, 0.3782, 0.2003], ["H", "8f", 0.0569, 0.0197, 0.8915], ["H", "8f", 0.0659, 0.4855, 0.7903], ["H", "8f", 0.1552, 0.3601, 0.7129], ["H", "8f", 0.2435, 0.3654, 0.0421], ["H", "8f", 0.2485, 0.4345, 0.5881], ["S", "8f", 0.1387, 0.1972, 0.0979], ["Br", "8f", 0.1307, 0.1789, 0.5072]], "relaxed_in": "r²SCAN+rVV10", "starting_structure": "a measured one from the Crystallography Open Database"}, "ground_state": {"method": "r²SCAN+rVV10", "program": "dft", "energy_above_hull_meV_per_atom": 319, "magnetic_order": "none"}, "run_times": {"this_property": ["r²SCAN+rVV10 single point with electric field gradients (66 atoms, 48 k-points): 4.4 min on 4 vCPUs (Intel Xeon)."]}}